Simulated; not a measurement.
{"formula": "Rb2MoBr6", "space_group": "Fm-3m", "property": "Bader charges", "method": {"name": "r²SCAN+U+rVV10 (U = 2.7 eV on Mo), with Bader's analysis of the density", "program": "our DFT code", "known_error": "In our tests on over 100 crystals, our DFT code's and VASP's mean charges of an element differed by 0.01 e in the median, and by about 0.3 e at most, in perchlorates, where our DFT code's match a calculation with all the electrons."}, "notes": ["A Bader charge is not an oxidation state: in a salt it's usually smaller, and in an alloy it also counts how the atoms share the space.", "Our own script averages the atoms' charges, and gives any maximum of the density on a bond between two like atoms of a non-metal or metalloid to those atoms.", "The remaining notes are on the crystal's structure and ground state.", "r²SCAN+U+rVV10 can choose the wrong magnetic order, or give one to a crystal that really has none."], "caution": "The crystal's structure or ground state is in some doubt; see the notes after the results.", "structure": {"cell": {"a": 10.456}, "sites": [["Rb", "8c", 0.25, 0.25, 0.25], ["Mo", "4a", 0, 0, 0], ["Br", "24e", 0.2443, 0, 0]], "relaxed_in": "r²SCAN+U+rVV10 (U = 2.7 eV on Mo)", "starting_structure": "a calculated one from the Materials Project"}, "values": {"mean_charges_e": {"Rb": 0.87, "Mo": 1.73, "Br": -0.58}, "mean_basin_volumes_Å3": {"Rb": 28.3, "Mo": 13.6, "Br": 35.9}}, "ground_state": {"method": "r²SCAN+U+rVV10", "program": "our DFT code", "energy_above_hull_meV_per_atom": 3, "magnetic_order": "ferromagnetic", "kind_of_order_is_decided_in_this_method": false}, "notes_on_the_results": {"notes": ["The remaining notes are on the crystal's structure and ground state.", "The magnetic order is undecided, since the lowest states are too close to rank with confidence. The spins lie 7.4 Å or more apart and hardly couple, so they would be paramagnetic at all but the lowest temperatures.", "The gap depends on the order: in r²SCAN+U+rVV10 and on the same k-points, another state, with opposed spins and no net moment, has a gap that is 0.25 eV wider.", "The gap in r²SCAN+U+rVV10 may be too narrow, but a U on Mo or W can also open a gap in a crystal that is really a metal."]}, "run_times": {"this_property": ["Our DFT code, r²SCAN+U+rVV10 single point with Bader charges (9 atoms, 128 k-points, spin-polarised): 57 s on 4 vCPUs (Intel Xeon)."]}}